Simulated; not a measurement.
{"title": "Mg(C₅H₅)₂(g) + H* → MgC₅H₅* + C₅H₆(g), at a surface N adatom on H-covered GaN(0001)-2×2 with N adatoms", "sort": "exchange with a surface group", "process": "epitaxy on GaN from the vapour, or its doping, pretreatment or contamination", "equation": "Mg(C₅H₅)₂(g) + H* → MgC₅H₅* + C₅H₆(g)", "surface": "H-covered GaN(0001)-2×2 with N adatoms: the face that ends in Ga, with one adatom over a hollow and one rest atom in each 2×2 unit. Each dangling bond bears H. The site is a surface N atom. In the equation, * marks a group on the surface.", "molecules": ["magnesocene"], "series": [{"series": "exchange with a surface group, as the reaction changes (crystal: GaN; face: (0001)-2×2 with N adatoms; cover of the other sites: H; at a surface N adatom)", "what_changes": "the reaction", "here": "Mg(C₅H₅)₂(g) + H* → MgC₅H₅* + C₅H₆(g)"}, {"series": "exchange with a surface group, as the face changes (reaction: Mg(C₅H₅)₂(g) + H* → MgC₅H₅* + C₅H₆(g); crystal: GaN; cover of the other sites: H)", "what_changes": "the face", "here": "(0001)-2×2 with N adatoms, at a surface N adatom"}, {"series": "exchange with a surface group, as the crystal changes (reaction: Mg(C₅H₅)₂(g) + H* → MgC₅H₅* + C₅H₆(g); face: (0001)-2×2 with N adatoms; cover of the other sites: H; at a surface N adatom)", "what_changes": "the crystal", "here": "GaN"}], "method": {"slab": "The slab has 8 atomic layers, and was built at the bulk's r²SCAN+rVV10 lattice constants. Its lowest two layers are held, as is the underside's ending of H on three dangling bonds in four and BF₃ on the fourth. The top's reconstruction and cover were chosen, and weren't tested against others. For this record DFT relaxed all but the 45 held atoms of the slab's 126 (Ga₄₈B₃N₅₁H₁₅F₉), in a periodic cell of 11.01 by 11.01 Å at 120° (1.05 nm²) that is 30 Å high.", "dft": "Plane-wave PAW DFT in our DFT code, with a cutoff of 570 eV (around which the plane waves fade out), a 2×2 mesh of k-points shifted from Γ by 0.5 and 0.5 of a step, Gaussian smearing of 0.02 eV and a dipole correction. Each gas is one molecule in a box, at the same cutoff. Structures were converged on r²SCAN+rVV10's own forces, to 0.03 eV/Å unless a doubt says otherwise, by our optimiser, in which a learned potential only chooses the next point. Each energy is then a single point with a search for lower electronic states, magnetic ones included. The values in HSE06-D3(BJ), rev-vdW-DF2, RPBE and ωB97M-V are such single points on r²SCAN+rVV10's structures, and not those methods' own minima or saddles. RPBE has no dispersion term, so can put a state that dispersion binds, as it does a large adsorbed molecule, far too high.", "search": "Paths were searched with the potential PET-MAD (PET-MAD-S 1.6, learned from r²SCAN without spin), with D3(BJ) added. From 1 choice of reacting atoms it relaxed 112 poses with the bonds half made, tried to climb from 16 of them to saddles, and drove the bonds from 10 other starts, and found 16 paths, repeats included. 3 of the lowest paths were then tried in DFT. The record gives one that runs downhill from the gas if there is one, and otherwise the lowest, preferring those without side reactions. Each saddle has a negative curvature in DFT, and was followed down on both sides. A lower path, or another reaction altogether, may exist. Any barrier between the gas and the path's start wasn't searched for in DFT.", "zero_point_terms": "They are harmonic, from the vibrations of 16 atoms at and around the reacting bonds, with all the others held. Each is for r²SCAN+rVV10's own states, and needn't suit a method whose value is between others. None is given for a value whose free molecule isn't wholly among those atoms. ", "warnings": "The optimiser's points go through the program's interface for dynamics, which can warn of a trajectory's energy whenever the search jumps to an unrelated structure. A real change of electronic state at a given structure shows against its single point, and is then listed as a doubt."}, "known_errors": ["This sort of step hasn't been checked against measurements. Where 17 of our saddles' energies from the gas were set against experiments, mostly for small molecules on silicon and metals, r²SCAN+rVV10 was off by 0.38 eV on average (70% of their mean size), and too low in 16. On the same structures the error was 0.30 eV (55%) in rev-vdW-DF2, 0.28 eV (51%) in RPBE.", "In 94 random steps of this kind, a second search with two to four times the tries found a path more than 0.1 eV lower, or one with no barrier, in 6, where barriers averaged 1.0 eV. Six slower ones hadn't ended, and neither search can find a mechanism that wasn't among its routes.", "On our structures, mostly of non-metals, VASP's single points repeated 133 of r²SCAN+rVV10's barriers to 0.008 eV on average (1% of their mean size), and 159 reaction energies to 0.012 eV (1%). A finer k-mesh moved such values by under 0.01 eV on average (under 1%), and by 0.17 eV at most.", "Energies are electronic ones, extrapolated to no smearing, with no zero-point, thermal or entropy terms and no spin–orbit coupling. They hold for this slab and coverage, and the slab's size wasn't varied for this case."], "doubts": ["Some of these results are doubtful; see the notes after them."], "reacting_bonds": {"site_and_mechanism": "the molecule's C atom bonds to the surface group's H atom, and the rest of the molecule stays on the surface", "bonds_to_form": ["C128–H125"], "bonds_to_break": ["Mg127–C128", "N119–H125"], "pairs_that_the_search_drew_together": ["Mg127–N119"], "bonds_free_to_break_or_stay": ["Mg127–C129", "Mg127–C130", "Mg127–C131", "Mg127–C132"]}, "outcome": "Three saddles were found on the path. The path's largest rise is from intermediate 2 to the products apart.", "values": [{"quantity": "barrier, for a part of the step", "definition": "The energy of saddle 3 less that of intermediate 2. It's the path's largest rise from a minimum to a later saddle. In RPBE, another of the path's saddles or minima gives a larger value, which is the one given.", "eV": {"r²SCAN+rVV10": 1.61, "HSE06-D3(BJ)": 1.72, "rev-vdW-DF2": 1.44, "RPBE": 1.56, "ωB97M-V": 1.88}, "agreement": "The slab's 4 methods with dispersion span 0.44 eV, or 27% of r²SCAN+rVV10's value.", "zero_point_term_to_add_eV": {"r²SCAN+rVV10": -0.15}}, {"quantity": "saddle's energy from the gas, for a part of the step", "definition": "The energy of saddle 3 less that of the reactants apart. It's negative where the saddle lies below the gas's level.", "eV": {"r²SCAN+rVV10": 0.59, "HSE06-D3(BJ)": 0.46, "rev-vdW-DF2": 0.63, "RPBE": 1.94, "ωB97M-V": 0.68}, "agreement": "The slab's 4 methods with dispersion agree on the sign, and span 0.22 eV, or 37% of r²SCAN+rVV10's value. RPBE, without dispersion, has the same sign as r²SCAN+rVV10."}, {"quantity": "reverse barrier, for a part of the step, out of an earlier well", "definition": "The energy of saddle 1 less that of intermediate 2. It's the largest such rise on the way back from the path's end. In RPBE, another of the path's saddles or minima gives a larger value, which is the one given. Intermediate 2 comes before the step's own change is complete, and from the path's end back to it the largest rise is only 0.47 eV in r²SCAN+rVV10.", "eV": {"r²SCAN+rVV10": 0.68, "HSE06-D3(BJ)": 0.73, "rev-vdW-DF2": 0.65, "RPBE": 0.59, "ωB97M-V": 0.73}, "agreement": "The slab's 4 methods with dispersion span 0.08 eV, or 12% of r²SCAN+rVV10's value.", "zero_point_term_to_add_eV": {"r²SCAN+rVV10": -0.04}}, {"quantity": "largest rise", "definition": "Each method's own largest rise from one state to a later one, between the reactants and the products, among the states that it calculated. In r²SCAN+rVV10 it's from intermediate 2 to the products apart.", "eV": {"r²SCAN+rVV10": 1.74, "HSE06-D3(BJ)": 1.81, "rev-vdW-DF2": 1.44, "RPBE": 1.94, "ωB97M-V": 1.88}, "agreement": "The slab's 4 methods with dispersion span 0.44 eV, or 25% of r²SCAN+rVV10's value.", "zero_point_term_to_add_eV": {"r²SCAN+rVV10": -0.04}}, {"quantity": "adsorption energy", "definition": "The energy of intermediate 2 less that of the reactants apart. It's negative where the gas binds. The value includes a change of the surface's own, in which Ga6–N119 parted. The value includes a change in the gas, in which Mg127–C138 and Mg127–C142 parted. Only places near the reacting sites were searched.", "eV": {"r²SCAN+rVV10": -1.02, "HSE06-D3(BJ)": -1.26, "rev-vdW-DF2": -0.81, "RPBE": 0.65, "ωB97M-V": -1.2}, "agreement": "The slab's 4 methods with dispersion agree on the sign, and span 0.45 eV, or 44% of r²SCAN+rVV10's value. RPBE, without dispersion, has the opposite sign to r²SCAN+rVV10."}, {"quantity": "reaction energy", "definition": "The energy of the products apart less that of the reactants apart. It's negative where the step releases energy. The surface after was relaxed from this path's end, and may not be in its lowest form.", "eV": {"r²SCAN+rVV10": 0.72, "HSE06-D3(BJ)": 0.56, "rev-vdW-DF2": 0.59, "RPBE": 0.81, "ωB97M-V": 0.62}, "agreement": "The slab's 4 methods with dispersion agree on the sign, and span 0.16 eV, or 22% of r²SCAN+rVV10's value. RPBE, without dispersion, has the same sign as r²SCAN+rVV10."}, {"quantity": "reaction energy before anything leaves", "definition": "The energy of the path's end less that of the reactants apart.", "eV": {"r²SCAN+rVV10": 0.12, "HSE06-D3(BJ)": -0.08, "rev-vdW-DF2": 0.15, "RPBE": 1.35, "ωB97M-V": -0.05}, "agreement": "The slab's 4 methods with dispersion disagree on the sign, and span 0.23 eV, or 192% of r²SCAN+rVV10's value. RPBE, without dispersion, has the same sign as r²SCAN+rVV10."}, {"quantity": "desorption energy of what leaves", "definition": "The energy of the products apart less that of the path's end. It includes the surface's relaxation afterwards, and no barrier to it was searched for.", "eV": {"r²SCAN+rVV10": 0.6, "HSE06-D3(BJ)": 0.63, "rev-vdW-DF2": 0.44, "RPBE": -0.54, "ωB97M-V": 0.67}, "agreement": "The slab's 4 methods with dispersion agree on the sign, and span 0.23 eV, or 38% of r²SCAN+rVV10's value. RPBE, without dispersion, has the opposite sign to r²SCAN+rVV10.", "zero_point_term_to_add_eV": {"r²SCAN+rVV10": -0.03}}], "notes": ["Where two minima follow each other on the path, the saddle between them wasn't located. They can differ in conformation or in bonding.", "No rate is given, since the barrier or the vibrations that were calculated don't support one."], "states": {"about": "All of these are r²SCAN+rVV10's, unless a key names another method. An atom's number is its place in the cell, and a bonded neighbour is any atom within about 1.3 times the sum of the covalent radii, which at a saddle can be a mere contact. Energies count from the surface before the step, with any arriving gas far away. An imaginary wavenumber is from DFT's curvature along a direction that the optimiser's model gave, so its size is a lower limit. Stiff vibrations are the harmonic ones above 1300 cm⁻¹, of the atoms around the reacting bonds alone. A slab's gap and edges are those of the whole thin slab at its k-points, surface states and underside included, so they aren't the material's own. Those points omit Γ, so they can overstate even the slab's gap, and serve only to compare states. Where a molecule has no bound empty level, its LUMO is a state of its box. The dipole is the whole cell's, and is positive where its positive end is on top.", "in_order": [{"state": "the surface before the step", "is": "a minimum", "lengths_Å": {"N119–H125": 1.02}, "stiff_vibrations_per_cm": [3511], "bonded_neighbours_Å": {"N119": "H125 1.02, Ga10 2.06, Ga7 2.06, Ga6 2.06", "H125": "N119 1.02"}, "bader_charges_e": {"N119": -1.41, "H125": 0.37}, "gap_eV": {"r²SCAN+rVV10": 2.74, "HSE06-D3(BJ)": 3.58}, "band_edges_from_the_vacuum_eV": {"r²SCAN+rVV10": {"highest_filled": -5.55, "lowest_empty": -2.81}, "HSE06-D3(BJ)": {"highest_filled": -6.02, "lowest_empty": -2.44}}, "dipole_e_Å": 1.57}, {"state": "the arriving gas", "is": "a molecule of MgC₁₀H₁₀", "lengths_Å": {"Mg127–C128": 2.32, "Mg127–C129": 2.32, "Mg127–C130": 2.32, "Mg127–C131": 2.32, "Mg127–C132": 2.32}, "bonded_neighbours_Å": {"Mg127": "10 C at 2.32 to 2.32", "C128": "H133 1.08, C129 1.42, C132 1.42, Mg127 2.32", "C129": "H134 1.08, C128 1.42, C130 1.42, Mg127 2.32", "C130": "H135 1.08, C131 1.42, C129 1.42, Mg127 2.32", "C131": "H136 1.08, C132 1.42, C130 1.42, Mg127 2.32", "C132": "H137 1.08, C131 1.42, C128 1.42, Mg127 2.32"}, "bader_charges_e": {"Mg127": 1.71, "C128": -0.2, "C129": -0.2, "C130": -0.2, "C131": -0.2, "C132": -0.2}, "homo_lumo_gap_eV": {"r²SCAN+rVV10": 5.24, "HSE06-D3(BJ)": 5.38}}, {"state": "the path's start", "is": "a minimum", "energy_eV": -0.55, "lengths_Å": {"C128–H125": 2.93, "Mg127–C128": 2.34, "N119–H125": 1.02, "Mg127–N119": 3.85, "Mg127–C129": 2.35, "Mg127–C130": 2.33, "Mg127–C131": 2.32, "Mg127–C132": 2.33}, "bonded_neighbours_Å": {"N119": "H125 1.02, Ga10 2.06, Ga7 2.06, Ga6 2.07", "H125": "N119 1.02", "Mg127": "10 C at 2.32 to 2.35", "C128": "H133 1.08, C129 1.42, C132 1.42, Mg127 2.34", "C129": "H134 1.08, C130 1.42, C128 1.42, Mg127 2.35", "C130": "H135 1.08, C129 1.42, C131 1.42, Mg127 2.33", "C131": "H136 1.08, C132 1.42, C130 1.42, Mg127 2.32", "C132": "H137 1.08, C131 1.42, C128 1.42, Mg127 2.33"}, "bader_charges_e": {"N119": -1.41, "H125": 0.36, "Mg127": 1.71, "C128": -0.21, "C129": -0.19, "C130": -0.19, "C131": -0.2, "C132": -0.2, "sum over the atoms from the gas": -0.02}, "gap_eV": {"r²SCAN+rVV10": 2.74, "HSE06-D3(BJ)": 3.5}, "dipole_e_Å": 1.6}, {"state": "saddle 1", "is": "a saddle", "energy_eV": -0.34, "lengths_Å": {"C128–H125": 2.75, "Mg127–C128": 2.44, "N119–H125": 1.02, "Mg127–N119": 2.58, "Mg127–C129": 2.49, "Mg127–C130": 2.48, "Mg127–C131": 2.41, "Mg127–C132": 2.38}, "angles_deg": {"Mg127–C128–H125": 52, "N119–H125–C128": 112}, "imaginary_wavenumber_per_cm": 33, "bonded_neighbours_Å": {"N119": "H125 1.02, Ga7 2.04, Ga6 2.11, Ga10 2.15, Mg127 2.58", "H125": "N119 1.02", "Mg127": "10 C at 2.36 to 2.65, N119 2.58", "C128": "H133 1.08, C129 1.41, C132 1.42, Mg127 2.44", "C129": "H134 1.08, C128 1.41, C130 1.41, Mg127 2.49", "C130": "H135 1.08, C131 1.41, C129 1.41, Mg127 2.48", "C131": "H136 1.08, C130 1.41, C132 1.42, Mg127 2.41", "C132": "H137 1.08, C128 1.42, C131 1.42, Mg127 2.38"}, "bader_charges_e": {"N119": -1.49, "H125": 0.33, "Mg127": 1.73, "C128": -0.19, "C129": -0.15, "C130": -0.14, "C131": -0.19, "C132": -0.24}, "gap_eV": {"r²SCAN+rVV10": 1.97, "HSE06-D3(BJ)": 2.7}, "dipole_e_Å": 1.23}, {"state": "intermediate 1", "is": "a minimum", "energy_eV": -0.75, "lengths_Å": {"C128–H125": 3.29, "Mg127–C128": 2.5, "N119–H125": 1.02, "Mg127–N119": 2.05, "Mg127–C129": 2.42, "Mg127–C130": 2.36, "Mg127–C131": 2.39, "Mg127–C132": 2.47}, "bonded_neighbours_Å": {"N119": "H125 1.02, Ga7 1.94, Ga6 2.04, Mg127 2.05", "H125": "N119 1.02", "Mg127": "N119 2.05, C130 2.36, C141 2.36, C131 2.39, C129 2.42, C132 2.47, C140 2.49, C128 2.50", "C128": "H133 1.08, C129 1.41, C132 1.41, Mg127 2.50", "C129": "H134 1.08, C128 1.41, C130 1.42, Mg127 2.42", "C130": "H135 1.08, C131 1.41, C129 1.42, Mg127 2.36", "C131": "H136 1.08, C130 1.41, C132 1.42, Mg127 2.39", "C132": "H137 1.08, C128 1.41, C131 1.42, Mg127 2.47"}, "bader_charges_e": {"N119": -1.55, "H125": 0.33, "Mg127": 1.71, "C128": -0.15, "C129": -0.17, "C130": -0.18, "C131": -0.2, "C132": -0.19}, "gap_eV": {"r²SCAN+rVV10": 1.91, "HSE06-D3(BJ)": 2.6}, "dipole_e_Å": 1.08, "other_bonds_since_the_reactants": "Ga10–N119, Mg127–C138, Mg127–C139 and Mg127–C142 parted"}, {"state": "saddle 2", "is": "a saddle", "energy_eV": -0.63, "lengths_Å": {"C128–H125": 3.13, "Mg127–C128": 2.46, "N119–H125": 1.02, "Mg127–N119": 2.01, "Mg127–C129": 2.41, "Mg127–C130": 2.36, "Mg127–C131": 2.36, "Mg127–C132": 2.43}, "angles_deg": {"Mg127–C128–H125": 49, "N119–H125–C128": 96}, "imaginary_wavenumber_per_cm": 92, "bonded_neighbours_Å": {"N119": "H125 1.02, Ga7 1.87, Mg127 2.01", "H125": "N119 1.02", "Mg127": "N119 2.01, C130 2.36, C131 2.36, C129 2.41, C132 2.43, C141 2.44, C128 2.46, C140 2.62", "C128": "H133 1.08, C132 1.41, C129 1.41, Mg127 2.46", "C129": "H134 1.08, C128 1.41, C130 1.42, Mg127 2.41", "C130": "H135 1.08, C131 1.42, C129 1.42, Mg127 2.36", "C131": "H136 1.08, C130 1.42, C132 1.42, Mg127 2.36", "C132": "H137 1.08, C128 1.41, C131 1.42, Mg127 2.43"}, "bader_charges_e": {"N119": -1.58, "H125": 0.31, "Mg127": 1.71, "C128": -0.14, "C129": -0.18, "C130": -0.19, "C131": -0.21, "C132": -0.19}, "gap_eV": {"r²SCAN+rVV10": 2.17, "HSE06-D3(BJ)": 2.91}, "dipole_e_Å": 1.31, "other_bonds_since_the_reactants": "Ga6–C138 formed, and Ga6–N119, Ga10–N119, Mg127–C138, Mg127–C139 and Mg127–C142 parted"}, {"state": "intermediate 2", "is": "a minimum", "energy_eV": -1.02, "lengths_Å": {"C128–H125": 2.76, "Mg127–C128": 2.43, "N119–H125": 1.03, "Mg127–N119": 2.03, "Mg127–C129": 2.39, "Mg127–C130": 2.36, "Mg127–C131": 2.36, "Mg127–C132": 2.41}, "bonded_neighbours_Å": {"N119": "H125 1.03, Ga7 2.02, Ga10 2.09, Mg127 2.03", "H125": "N119 1.03", "Mg127": "N119 2.03, 8 C at 2.35 to 2.70", "C128": "H133 1.08, C132 1.41, C129 1.41, Mg127 2.43", "C129": "H134 1.08, C128 1.41, C130 1.42, Mg127 2.39", "C130": "H135 1.08, C131 1.41, C129 1.42, Mg127 2.36", "C131": "H136 1.08, C130 1.41, C132 1.42, Mg127 2.36", "C132": "H137 1.08, C128 1.41, C131 1.42, Mg127 2.41"}, "bader_charges_e": {"N119": -1.57, "H125": 0.33, "Mg127": 1.71, "C128": -0.16, "C129": -0.2, "C130": -0.19, "C131": -0.2, "C132": -0.2}, "gap_eV": {"r²SCAN+rVV10": 2.73, "HSE06-D3(BJ)": 3.49}, "dipole_e_Å": 1.56, "other_bonds_since_the_reactants": "Ga6–C138 formed, and Ga6–N119, Mg127–C138 and Mg127–C142 parted"}, {"state": "intermediate 3", "is": "a minimum", "energy_eV": -0.78, "lengths_Å": {"C128–H125": 2.66, "Mg127–C128": 3.25, "N119–H125": 1.03, "Mg127–N119": 2.04, "Mg127–C129": 2.94, "Mg127–C130": 2.34, "Mg127–C131": 2.32, "Mg127–C132": 2.91}, "other_bonds_since_the_reactants": "Ga6–N119 parted"}, {"state": "saddle 3", "is": "a saddle", "energy_eV": 0.59, "lengths_Å": {"C128–H125": 1.32, "Mg127–C128": 3.0, "N119–H125": 1.51, "Mg127–N119": 2.06, "Mg127–C129": 2.94, "Mg127–C130": 2.55, "Mg127–C131": 2.47, "Mg127–C132": 2.81}, "angles_deg": {"Mg127–C128–H125": 45, "N119–H125–C128": 172}, "imaginary_wavenumber_per_cm": 960, "bonded_neighbours_Å": {"N119": "Mg127 2.06, Ga10 2.08, Ga7 2.10, Ga6 2.16", "H125": "C128 1.32", "Mg127": "N119 2.06, C139 2.36, C138 2.38, C140 2.41, C142 2.41, C141 2.43, C131 2.47, C130 2.55", "C128": "H133 1.08, H125 1.32, C129 1.45, C132 1.45", "C129": "H134 1.08, C130 1.38, C128 1.45", "C130": "H135 1.08, C129 1.38, C131 1.45, Mg127 2.55", "C131": "H136 1.08, C132 1.38, C130 1.45, Mg127 2.47", "C132": "H137 1.08, C131 1.38, C128 1.45"}, "bader_charges_e": {"N119": -1.67, "H125": 0.28, "Mg127": 1.71, "C128": -0.18, "C129": -0.06, "C130": -0.17, "C131": -0.18, "C132": -0.09}, "gap_eV": {"r²SCAN+rVV10": 2.4, "HSE06-D3(BJ)": 3.14}, "dipole_e_Å": 1.57}, {"state": "the path's end", "is": "a minimum", "energy_eV": 0.12, "lengths_Å": {"C128–H125": 1.09, "Mg127–C128": 3.5, "N119–H125": 3.04, "Mg127–N119": 1.97, "Mg127–C129": 3.23, "Mg127–C130": 2.77, "Mg127–C131": 2.71, "Mg127–C132": 3.14}, "bonded_neighbours_Å": {"N119": "Mg127 1.97, Ga7 2.04, Ga10 2.06, Ga6 2.07", "H125": "C128 1.09", "Mg127": "N119 1.97, C140 2.35, C139 2.37, C141 2.38, C138 2.42, C142 2.42", "C128": "H125 1.09, H133 1.10, C129 1.49, C132 1.49", "C129": "H134 1.08, C130 1.35, C128 1.49", "C130": "H135 1.08, C129 1.35, C131 1.47", "C131": "H136 1.08, C132 1.35, C130 1.47", "C132": "H137 1.08, C131 1.35, C128 1.49"}, "bader_charges_e": {"N119": -1.74, "H125": 0.04, "Mg127": 1.71, "C128": 0.0, "C129": -0.04, "C130": -0.12, "C131": -0.13, "C132": -0.07}, "gap_eV": {"r²SCAN+rVV10": 2.72, "HSE06-D3(BJ)": 3.57}, "dipole_e_Å": 1.89}, {"state": "the surface after the step", "is": "a minimum", "lengths_Å": {"Mg127–N119": 1.93}, "bonded_neighbours_Å": {"N119": "Mg127 1.93, Ga10 2.05, Ga7 2.05, Ga6 2.08", "Mg127": "N119 1.93, C140 2.29, C139 2.30, C141 2.30, C138 2.32, C142 2.33"}, "bader_charges_e": {"N119": -1.78, "Mg127": 1.68}, "gap_eV": {"r²SCAN+rVV10": 2.69, "HSE06-D3(BJ)": 3.53}, "band_edges_from_the_vacuum_eV": {"r²SCAN+rVV10": {"highest_filled": -5.38, "lowest_empty": -2.69}, "HSE06-D3(BJ)": {"highest_filled": -5.85, "lowest_empty": -2.32}}, "dipole_e_Å": 1.67}, {"state": "the leaving gas", "is": "a molecule of C₅H₆", "lengths_Å": {"C128–H125": 1.1}, "bonded_neighbours_Å": {"H125": "C128 1.10", "C128": "H133 1.10, H125 1.10, C132 1.50, C129 1.50", "C129": "H134 1.08, C130 1.35, C128 1.50", "C130": "H135 1.08, C129 1.35, C131 1.46", "C131": "H136 1.08, C132 1.35, C130 1.46", "C132": "H137 1.08, C131 1.35, C128 1.50"}, "bader_charges_e": {"H125": 0.03, "C128": 0.02, "C129": -0.05, "C130": -0.04, "C131": -0.04, "C132": -0.05}, "homo_lumo_gap_eV": {"r²SCAN+rVV10": 4.15, "HSE06-D3(BJ)": 5.0}}]}, "structures": {"about": "Positions in Å of the reacting groups and the atoms that hold them, with the vacuum along +z. The slab is periodic in its plane, so two bonded atoms may be printed a cell apart. The minima and saddles are r²SCAN+rVV10's.", "the path's start": "Ga6 3.59 3.33 16.45; Ga7 1.09 4.77 16.44; Ga10 3.59 6.22 16.44; N119 2.76 4.78 17.66; H125 2.76 4.79 18.67; Mg127 1.70 2.96 20.88; C128 0.46 4.91 20.48; C129 0.38 4.63 21.87; C130 -0.28 3.39 22.03; C131 -0.62 2.90 20.75; C132 -0.17 3.83 19.79; H133 0.88 5.79 20.02; H134 0.76 5.26 22.66; H135 -0.50 2.91 22.98; H136 -1.13 1.97 20.54; H137 -0.28 3.74 18.72; C138 4.01 2.93 20.48; C139 3.81 2.77 21.88; C140 3.11 1.56 22.09; C141 2.88 0.96 20.83; C142 3.43 1.80 19.84; H143 4.53 3.74 20.00; H144 4.14 3.46 22.64; H145 2.81 1.16 23.05; H146 2.37 0.02 20.66; H147 3.42 1.61 18.77", "saddle 1": "Ga6 3.60 3.30 16.49; Ga7 1.05 4.78 16.46; Ga10 3.57 6.20 16.40; N119 2.67 4.75 17.70; H125 2.79 5.11 18.66; Mg127 1.95 3.19 19.63; C128 0.44 5.05 20.08; C129 0.81 4.58 21.35; C130 0.32 3.26 21.49; C131 -0.34 2.90 20.30; C132 -0.27 4.01 19.42; H133 0.63 6.04 19.68; H134 1.37 5.13 22.09; H135 0.47 2.62 22.35; H136 -0.82 1.96 20.10; H137 -0.77 4.10 18.47; C138 4.51 2.64 19.28; C139 4.34 3.44 20.42; C140 3.53 2.73 21.33; C141 3.17 1.50 20.73; C142 3.78 1.45 19.46; H143 5.18 2.88 18.46; H144 4.80 4.41 20.59; H145 3.24 3.07 22.31; H146 2.56 0.73 21.18; H147 3.75 0.59 18.80", "saddle 2": "Ga6 3.62 3.25 16.71; Ga7 0.98 4.77 16.48; Ga10 3.62 6.34 16.22; N119 1.99 4.68 18.05; H125 2.03 5.56 18.55; Mg127 1.23 3.49 19.48; C128 -0.51 5.03 20.30; C129 0.27 4.60 21.39; C130 0.10 3.20 21.53; C131 -0.77 2.76 20.50; C132 -1.15 3.90 19.74; H133 -0.59 6.05 19.93; H134 0.87 5.23 22.03; H135 0.54 2.58 22.30; H136 -1.12 1.75 20.35; H137 -1.88 3.92 18.94; C138 4.48 2.86 18.67; C139 4.41 3.89 19.68; C140 3.56 3.49 20.68; C141 3.08 2.16 20.36; C142 3.67 1.77 19.18; H143 5.47 2.65 18.26; H144 4.95 4.83 19.64; H145 3.31 4.05 21.57; H146 2.45 1.55 20.99; H147 3.56 0.79 18.74", "saddle 3": "Ga6 3.58 3.31 16.46; Ga7 1.09 4.76 16.41; Ga10 3.56 6.19 16.52; N119 2.69 4.78 17.77; H125 1.58 5.36 18.60; Mg127 3.05 3.95 19.62; C128 0.63 5.73 19.45; C129 1.55 6.36 20.38; C130 1.89 5.43 21.34; C131 1.11 4.24 21.12; C132 0.31 4.44 20.01; H133 -0.06 6.30 18.84; H134 1.96 7.35 20.25; H135 2.59 5.58 22.15; H136 1.13 3.36 21.74; H137 -0.38 3.72 19.59; C138 5.05 2.70 19.38; C139 5.17 3.48 20.55; C140 4.23 2.99 21.49; C141 3.52 1.93 20.89; C142 4.02 1.75 19.58; H143 5.67 2.82 18.51; H144 5.88 4.28 20.71; H145 4.07 3.38 22.49; H146 2.73 1.35 21.34; H147 3.70 0.98 18.89", "the path's end": "Ga6 3.57 3.33 16.46; Ga7 1.11 4.75 16.46; Ga10 3.56 6.17 16.51; N119 2.71 4.73 17.72; H125 0.08 6.01 18.52; Mg127 2.81 3.96 19.52; C128 -0.16 5.81 19.57; C129 0.87 6.35 20.50; C130 1.26 5.36 21.34; C131 0.54 4.13 20.99; C132 -0.27 4.37 19.93; H133 -1.12 6.32 19.73; H134 1.21 7.37 20.49; H135 1.95 5.46 22.16; H136 0.62 3.19 21.53; H137 -0.94 3.67 19.46; C138 4.91 2.76 19.65; C139 4.78 3.58 20.79; C140 3.67 3.11 21.54; C141 3.11 2.00 20.84; C142 3.89 1.79 19.67; H143 5.67 2.88 18.89; H144 5.42 4.40 21.06; H145 3.33 3.48 22.49; H146 2.27 1.40 21.15; H147 3.72 1.01 18.94"}, "notes_on_the_results": {"doubts": ["Mg127–C128 parted between intermediate 2 and intermediate 3, where no saddle was located, so the saddles given are those of other parts of the step."]}, "run_times": ["relaxations with the learned potential PET-MAD and D3(BJ) (126 atoms): 47 s on 8 vCPUs (AMD EPYC).", "search for the step's paths with the learned potential PET-MAD and D3(BJ) (147 atoms): 3,860 s on 16 vCPUs (Intel Xeon).", "r²SCAN+rVV10 relaxation in our DFT code, with the learned potential PET-MAD choosing the steps, 4 runs (126 to 147 atoms): 82 to 357 s each on 16 vCPUs (AMD EPYC).", "r²SCAN+rVV10 single point in our DFT code, with a search for lower electronic states, 12 runs (126 to 147 atoms): 141 to 385 s each on 16 vCPUs (AMD EPYC, Intel Xeon).", "r²SCAN+rVV10 relaxation of a molecule in our DFT code, with the learned potential PET-MAD choosing the steps, 2 runs (11 to 21 atoms): 27 to 51 s each on 8 vCPUs (AMD EPYC).", "r²SCAN+rVV10 single point of a molecule in our DFT code, with a search for lower electronic states, 2 runs (11 to 21 atoms): 33 to 54 s each on 8 vCPUs (AMD EPYC).", "r²SCAN+rVV10 search for saddles and their ends in our DFT code, with the learned potential PET-MAD choosing the steps, 3 runs (147 atoms): 408 to 6,663 s each on 16 vCPUs (AMD EPYC).", "rev-vdW-DF2 single point of a molecule in our DFT code, with a search for lower electronic states, 2 runs (11 to 21 atoms): 21 to 33 s each on 8 vCPUs (AMD EPYC).", "RPBE single point of a molecule in our DFT code, with a search for lower electronic states, 2 runs (11 to 21 atoms): 13 to 18 s each on 8 vCPUs (AMD EPYC).", "HSE06-D3(BJ) single point of a molecule in our DFT code, with a search for lower electronic states (21 atoms): 14 s on one H200.", "ωB97M-V single point of a molecule in our DFT code, with a search for lower electronic states (21 atoms): 17 s on one H200.", "HSE06-D3(BJ) single point of a molecule in our DFT code, with a search for lower electronic states (11 atoms): 23 s on 8 vCPUs (AMD EPYC).", "ωB97M-V single point of a molecule in our DFT code, with a search for lower electronic states (11 atoms): 64 s on 8 vCPUs (AMD EPYC).", "rev-vdW-DF2 single point in our DFT code, with a search for lower electronic states (126 atoms): 107 s on 16 vCPUs (AMD EPYC).", "RPBE single point in our DFT code, with a search for lower electronic states (126 atoms): 88 s on 16 vCPUs (AMD EPYC).", "HSE06-D3(BJ) single point in our DFT code, with a search for lower electronic states (126 atoms): 34 s on one H200.", "ωB97M-V single point in our DFT code, with a search for lower electronic states (126 atoms): 74 s on one H200.", "rev-vdW-DF2 single points on 8 structures in our DFT code, with a search for lower electronic states (147 atoms): 1,240 s on 16 vCPUs (AMD EPYC).", "RPBE single points on 8 structures in our DFT code, with a search for lower electronic states (147 atoms): 1,093 s on 16 vCPUs (AMD EPYC).", "HSE06-D3(BJ) single points on 8 structures in our DFT code, with a search for lower electronic states (147 atoms): 252 s on one H200.", "ωB97M-V single points on 8 structures in our DFT code, with a search for lower electronic states (147 atoms): 624 s on one H200.", "r²SCAN+rVV10 force constants by finite differences in our DFT code, 9 runs (126 to 147 atoms): 429 to 2,882 s each on 16 vCPUs (AMD EPYC).", "r²SCAN+rVV10 force constants by finite differences in our DFT code, 2 runs (11 to 21 atoms): 190 to 352 s each on 8 vCPUs (AMD EPYC)."]}